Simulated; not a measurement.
{"formula": "Pt2Sn3", "space_group": "P6_3/mmc", "property": "phonon-limited electrical resistivity", "method": {"name": "Harmonic phonons and their coupling to the electrons by linear response in PBEsol, with spin–orbit coupling, and then the Boltzmann equation, whose result our own script scales to the converged plasma energy", "program": "dft", "known_error": "In our tests on 16 heavy metals it gave 0.6 to 1.3 times the measured resistivities, and typically 0.85 times."}, "notes": ["The mesh of phonons stands for a supercell 13 Å wide. The electrons' smearing of 0.4 eV, with which the phonons were calculated, can hide a weak charge-density wave. For the sums over the Fermi surface, the phonons and their coupling were interpolated onto a much denser mesh.", "The resistivity that is given without an axis is the inverse of the conductivity's mean over directions, the mean free path is a mean too, and the plasma energy a root mean square.", "In our tests on 19 superconductors, which were without spin–orbit coupling, λ in PBEsol missed the value inferred from experiment by a factor of 1.4 on average.", "It's in PBEsol since we don't run r²SCAN's linear response with spin–orbit coupling."], "caution": "Some of these results are doubtful; see the notes after them.", "values": {"resistivity_300K_microohm_cm": 18, "resistivity_by_axis_300K_microohm_cm": {"a": 14, "c": 47}, "resistivity_rise_300K_percent_per_K": 0.34, "resistivity_77K_microohm_cm": 3.9, "resistivity_of_8nm_wire_along_best_of_three_axes_300K_microohm_cm": 27, "current_weighted_mean_free_path_300K_nm": 9.2, "drude_lifetime_300K_fs": 10, "electronic_thermal_conductivity_by_wiedemann_franz_300K_W_per_m_K": 40, "plasma_energy_eV": 5.1, "plasma_energy_by_axis_eV": {"a": 5.8, "c": 3.2}, "root_mean_square_fermi_speed_1e6_m_per_s": 0.81, "states_of_both_spins_at_fermi_level_per_eV_per_atom": 0.32, "electron_phonon_coupling_lambda": 0.4, "transport_electron_phonon_coupling": 0.39, "phonon_energy_below_which_half_of_the_transport_coupling_lies_meV": 8.6, "phonon_energy_below_which_half_of_the_resistivity_at_77K_lies_meV": 7.8}, "structure": {"cell": {"a": 4.37, "c": 13.058}, "sites": [["Pt", "4f", "1/3", "2/3", 0.1429], ["Sn", "2b", 0, 0, 0.25], ["Sn", "4f", "1/3", "2/3", 0.5711]], "relaxed_in": "r²SCAN", "starting_structure": "a measured one from the Crystallography Open Database"}, "ground_state": {"method": "r²SCAN", "program": "dft", "energy_above_hull_meV_per_atom": 0, "magnetic_order": "none"}, "notes_on_the_results": {"notes": ["The values aren't for the structure given, but for the one to which it relaxes again in PBEsol without spin–orbit coupling, where its volume is 1.1% smaller.", "In μΩ cm, the resistivity is 1207 times the transport coupling, λ_tr, over the square of the plasma energy in eV, times 0.98 for how fully 300 K excites the phonons, and times 1.00 for the rest: the current favours the states that scatter least, and the bands change within kT of the Fermi level. The rise with temperature and the value at 77 K are by Ziman's formula, which at 77 K lay 10 to 80% above the full Boltzmann equation in our tests.", "The wire is a square one along a, the best of three directions at right angles, whose walls scatter every electron diffusely. Wires in other directions may differ: in our two tests on cubic metals, they gave up to 7% more in NiAl, and about twice as much in ReO₃.", "The mean free path isn't scaled to the converged plasma energy, and its convergence with the mesh for the Fermi surface wasn't checked. With an eighth of the points on the mesh for the Fermi surface, the resistivity comes out within 1%, and the wire's differs by under 1%. The full mesh's density of states is within 3% of the converged one. The phonons' own mesh wasn't refined. The phonons were calculated directly at none of the wavevectors that would double the primitive cell, so an instability there could be missed."]}, "run_times": {"this_property": ["PBEsol single point, 2 runs (10 atoms): 7 s (54 k-points) and 14 s (576 k-points) on 4 vCPUs (AMD EPYC).", "PBEsol relaxation (10 atoms, 243 k-points, 5 steps): 15 s on 4 vCPUs (AMD EPYC).", "PBEsol+SOC DFPT electron–phonon coupling with its ground state, Boltzmann resistivity and Eliashberg equations (10 atoms, 243 k-points, 9-point q-mesh, 4,608-point fine k- and q-mesh): 1.8 h on 60 vCPUs (Intel Xeon).", "Together these used 110 vCPU-hours."]}}